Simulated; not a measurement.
{"formula": "Ca5Ge3H", "space_group": "I4/mcm", "property": "phonon spectrum", "method": {"name": "harmonic phonons by finite displacements in r²SCAN", "program": "The DFT code for the forces and phonopy 4.13 for the interpolation, with our own scripts for the force constants and sums", "known_error": "In our tests on crystals that r²SCAN makes magnetic metals, the highest optical frequency at Γ, without any longitudinal shift, was typically 4% from the measured one and at worst 19% (12 crystals), but it gave a stable ferromagnet (hcp Co) a large imaginary mode in two programs."}, "notes": ["The force constants are from frozen waves at 4 distinct wavevectors, on a superlattice that is at least 15 Å across. The softest waves were calculated again with more k-points.", "The electrons are smeared by 0.15 eV, which weakens any anomaly that comes from the Fermi surface.", "The sums over the modes are given whether or not the crystal survives to each temperature, and leave out anharmonicity, thermal expansion, the electrons' part and the spins' part.", "The k-points can move a metal's low modes far: in our tests a denser mesh raised one by half in one metal, and made a large imaginary one real in another.", "The spectrum is that of this magnetic state, and weak moments that the real metal lacks could hide an instability.", "An instability that the Fermi surface causes between the calculated wavevectors could be missed, as could a weak one to a uniform strain.", "The Debye temperature is that of a Debye spectrum with the same mean frequency, and can lie far from the usual one, which rests on the sound waves.", "The dispersion's lines are in the reciprocal axes of the conventional cell, and run from Γ up to the wave that doubles the primitive cell. A point with * is interpolated, which is least sure for the lowest branches, and can make a real mode imaginary.", "Wavevectors q are in the reciprocal axes of the conventional cell."], "caution": "The crystal's structure or ground state is in some doubt; see the notes after the results.", "structure": {"cell": {"a": 7.691, "c": 14.551}, "sites": [["Ca", "4c", 0, 0, 0], ["Ca", "16l", 0.1667, 0.6667, 0.1498], ["Ge", "4a", 0, 0, 0.25], ["Ge", "8h", 0.3839, 0.8839, 0], ["H", "4b", 0, 0.5, 0.25]], "relaxed_in": "r²SCAN", "starting_structure": "a calculated one from the Materials Project"}, "values": {"has_imaginary_modes": false, "highest_frequency_cm-1": 894, "optical_frequencies_at_gamma_cm-1": [61, 75, 91, 97, 104, 104, 112, 112, 113, 113, 117, 117, 123, 128, 130, 130, 133, 134, 135, 135, 142, 144, 149, 149, 155, 155, 156, 156, 157, 161, 161, 176, 176, 179, 189, 194, 194, 205, 207, 207, 209, 209, 215, 230, 237, 815, 815, 816, 816, 880, 894], "frequencies_at_zone_boundary_cm-1": {"q = (0, 0, 1)": [33, 64, 64, 80, 80, 83, 88, 95, 95, 104, 106, 114, 114, 116, 122, 122, 125, 125, 125, 130, 130, 134, 136, 139, 139, 142, 143, 143, 148, 148, 148, 149, 175, 175, 175, 176, 176, 178, 187, 202, 202, 209, 217, 220, 223, 224, 224, 237, 815, 815, 818, 818, 886, 892], "q = (1/2, 1/2, 0)": [54, 60, 77, 86, 86, 90, 94, 95, 96, 102, 103, 106, 118, 120, 121, 122, 124, 124, 132, 133, 134, 135, 135, 135, 136, 141, 142, 147, 152, 155, 163, 166, 166, 166, 168, 169, 178, 182, 187, 199, 203, 207, 208, 208, 214, 219, 219, 234, 833, 834, 843, 849, 884, 894], "q = (1/2, 0, 1/2)": [57, 57, 70, 70, 72, 72, 105, 105, 108, 108, 110, 110, 116, 116, 119, 119, 124, 124, 125, 125, 133, 133, 138, 138, 141, 141, 147, 147, 149, 149, 155, 155, 163, 163, 175, 175, 186, 186, 195, 195, 200, 200, 211, 211, 222, 222, 228, 228, 816, 816, 839, 839, 889, 889]}, "dispersion_cm-1": {"(ζ, 0, 0)": {"ζ = 0": [0, 0, 0, 61, 75, 91, 97, 104, 104, 112, 112, 113, 113, 117, 117, 123, 128, 130, 130, 133, 134, 135, 135, 142, 144, 149, 149, 155, 155, 156, 156, 157, 161, 161, 176, 176, 179, 189, 194, 194, 205, 207, 207, 209, 209, 215, 230, 237, 815, 815, 816, 816, 880, 894], "ζ = 1/2*": [55, 57, 62, 70, 74, 87, 98, 99, 103, 103, 112, 112, 113, 119, 121, 122, 124, 124, 126, 128, 135, 137, 137, 139, 140, 144, 146, 147, 151, 151, 153, 154, 156, 160, 175, 176, 178, 187, 195, 198, 202, 205, 211, 213, 215, 220, 229, 229, 815, 817, 838, 840, 884, 894], "ζ = 1": [33, 64, 64, 80, 80, 83, 88, 95, 95, 104, 106, 114, 114, 116, 122, 122, 125, 125, 125, 130, 130, 134, 136, 139, 139, 142, 143, 143, 148, 148, 148, 149, 175, 175, 175, 176, 176, 178, 187, 202, 202, 209, 217, 220, 223, 224, 224, 237, 815, 815, 818, 818, 886, 892]}, "(ζ, ζ, 0)": {"ζ = 0": [0, 0, 0, 61, 75, 91, 97, 104, 104, 112, 112, 113, 113, 117, 117, 123, 128, 130, 130, 133, 134, 135, 135, 142, 144, 149, 149, 155, 155, 156, 156, 157, 161, 161, 176, 176, 179, 189, 194, 194, 205, 207, 207, 209, 209, 215, 230, 237, 815, 815, 816, 816, 880, 894], "ζ = 1/4*": [49, 51, 56, 67, 76, 83, 93, 99, 103, 109, 111, 112, 115, 119, 119, 120, 125, 126, 127, 133, 134, 138, 138, 139, 141, 141, 144, 150, 152, 156, 157, 162, 165, 167, 172, 173, 177, 180, 199, 203, 204, 206, 207, 208, 209, 211, 228, 234, 824, 825, 829, 832, 882, 894], "ζ = 1/2": [54, 60, 77, 86, 86, 90, 94, 95, 96, 102, 103, 106, 118, 120, 121, 122, 124, 124, 132, 133, 134, 135, 135, 135, 136, 141, 142, 147, 152, 155, 163, 166, 166, 166, 168, 169, 178, 182, 187, 199, 203, 207, 208, 208, 214, 219, 219, 234, 833, 834, 843, 849, 884, 894]}, "(0, 0, ζ)": {"ζ = 0": [0, 0, 0, 61, 75, 91, 97, 104, 104, 112, 112, 113, 113, 117, 117, 123, 128, 130, 130, 133, 134, 135, 135, 142, 144, 149, 149, 155, 155, 156, 156, 157, 161, 161, 176, 176, 179, 189, 194, 194, 205, 207, 207, 209, 209, 215, 230, 237, 815, 815, 816, 816, 880, 894], "ζ = 1/2*": [38, 38, 46, 48, 80, 96, 96, 98, 100, 101, 101, 117, 117, 122, 122, 123, 124, 130, 130, 134, 135, 135, 139, 139, 142, 142, 143, 146, 147, 152, 152, 156, 163, 167, 167, 183, 183, 183, 186, 196, 206, 206, 214, 218, 218, 218, 227, 237, 815, 815, 817, 817, 886, 890], "ζ = 1": [33, 64, 64, 80, 80, 83, 88, 95, 95, 104, 106, 114, 114, 116, 122, 122, 125, 125, 125, 130, 130, 134, 136, 139, 139, 142, 143, 143, 148, 148, 148, 149, 175, 175, 175, 176, 176, 178, 187, 202, 202, 209, 217, 220, 223, 224, 224, 237, 815, 815, 818, 818, 886, 892]}}, "density_of_states": {"bin_width_cm-1": 50, "percent_of_modes": [1, 13, 38, 21, 15, 0, 0, 0, 0, 0, 0, 0, 0, 0, 0, 0, 7, 4]}, "mean_frequency_cm-1": 222, "mean_frequency_by_element_cm-1": {"Ca": 155, "Ge": 125, "H": 843}, "debye_temperature_of_the_mean_frequency_K": 426, "widest_gap_cm-1": 578, "branch_groups": [{"branches": 48, "range_cm-1": [0, 237], "kinetic_energy_percent": {"Ca": 62, "Ge": 37}}, {"branches": 4, "range_cm-1": [815, 849], "kinetic_energy_percent": {"H": 99}}, {"branches": 2, "range_cm-1": [880, 894], "kinetic_energy_percent": {"H": 99}}], "zero_point_energy_meV_per_atom": 41.3, "vibrational_free_energy_meV_per_atom": {"50 K": 41, "100 K": 37, "200 K": 18, "298 K": -11, "600 K": -140, "1000 K": -369}, "vibrational_entropy_J_per_K_mol_atoms": {"50 K": 3.2, "100 K": 11.2, "200 K": 23.9, "298 K": 32.4, "600 K": 48.5, "1000 K": 60.9}, "isochoric_heat_capacity_J_per_K_mol_atoms": {"50 K": 7.3, "100 K": 15.6, "200 K": 20.4, "298 K": 22.0, "600 K": 23.9, "1000 K": 24.5}, "isochoric_specific_heat_at_298_K_J_per_g_K": 0.473, "mean_on_site_force_constant_N_per_m": {"Ca": 64, "Ge": 75, "H": 42}, "rms_displacement_along_one_axis_at_298_K_Å": {"Ca": 0.113, "Ge": 0.098, "H": 0.16}, "rms_displacement_along_one_axis_at_0_K_Å": {"Ca": 0.056, "Ge": 0.046, "H": 0.144}, "rms_displacement_by_axis_at_298_K_Å": {"Ca": {"c": 0.127, "perpendicular to c": 0.105}, "Ge": {"c": 0.108, "perpendicular to c": 0.093}, "H": {"c": 0.154, "perpendicular to c": 0.163}}}, "ground_state": {"method": "r²SCAN", "program": "dft", "energy_above_hull_meV_per_atom": 0, "magnetic_order": "ferromagnetic"}, "notes_on_the_results": {"notes": ["The zone's boundary is listed only where a wave doubles the cell. The softest mode there has 76% of its kinetic energy on Ca and 24% on Ge. Ca moves furthest.", "The forces are those of its calculated ferromagnetic order at 0 K.", "The remaining notes are on the crystal's structure and ground state.", "DFT often gives a metal weak moments that the real one lacks, so this one's may not be real."]}, "run_times": {"this_property": ["r²SCAN single point, 43 runs (spin-polarised): from 19 s (18 atoms, 256 k-points) to 10 min (36 atoms, 128 k-points) on 16 vCPUs, summing to 3.8 h.", "r²SCAN single point, 5 runs (36 atoms, 300 k-points, spin-polarised): 5.7 to 9.2 min each on 32 vCPUs (Intel Xeon), summing to 38 min.", "phonopy, phonon spectrum and thermal properties from given force constants (18 atoms): 2 s on 4 vCPUs (Intel Xeon).", "phonopy, phonon density of states from given force constants (18 atoms): 2 s on 4 vCPUs (Intel Xeon).", "phonopy, phonon dispersion from given force constants (18 atoms): 2 s on 4 vCPUs (Intel Xeon).", "Together these used 81 vCPU-hours."]}}